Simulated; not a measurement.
{"formula": "MnIn2GeO6", "space_group": "R3", "property": "relaxed structure and formation energy", "method": {"name": "r²SCAN+U (U = 1.7 eV on Mn)", "program": "dft", "known_error": "On oxides and halides with a U in our tests, it missed measured formation enthalpies by 0.03 eV per atom and volumes by 1% on average. Its competing phases and elements may have used any of our builds. Put on one zero, their energies agreed within 0.13 meV per atom in nine of ten, but about one magnetic run in fifty ended in another state."}, "notes": ["A learned potential took the relaxation's first steps, and DFT finished it. No distortion of lower symmetry was looked for, except any that an order of spins or orbitals brings, so the crystal may be unstable against one.", "The hull is built from a list of measured and predicted phases of these elements, in the same method. Most of those were relaxed by a learned potential and then loosely by DFT, which in a few left the potential's cell as it was.", "The energies of the metals with a U, and of O₂, F₂ and Cl₂, each have a shift that is fitted to measured formation enthalpies.", "A label such as In1 counts that element's sites, in the structure's order.", "Our list of phases has no other structure of this formula, so none was compared.", "Its gap is called direct or indirect in the zone of the magnetic cell, which is twice as large as the crystal's primitive cell and folds its bands.", "In our tests on oxides of divalent Mn or Ni, the gap in r²SCAN with a U was mostly too narrow, by up to 1.8 eV.", "r²SCAN+U can choose the wrong magnetic order, or give one to a crystal that really has none."], "values": {"formation_energy_eV_per_atom": -1.93, "energy_above_hull_meV_per_atom": 37, "band_gap_eV": 1.13, "gap_is_direct": true, "least_direct_gap_eV": 1.13, "density_g_per_cm3": 6.54, "volume_Å3_per_atom": 11.51, "magnetic_order": "antiferromagnetic", "kind_of_order_is_decided_in_this_method": true, "net_moment_μB_per_formula_unit": 0.0, "dimensions_of_bonding": 3, "is_polar": true, "nearest_neighbours_Å": {"Ge–O": 1.89, "Mn–O": 2.08, "In–O": 2.11}, "neighbours": {"Mn": "6 O (3 at 2.08 and 3 at 2.36 Å) [MnO₆ octahedron, uneven bonds, angles 78 to 104°]", "In1": "6 O (3 at 2.11 and 3 at 2.25 Å) [InO₆ octahedron, angles 75 to 108°]", "In2": "6 O (3 at 2.14 and 3 at 2.26 Å) [InO₆ octahedron, angles 70 to 107°]", "Ge": "6 O (3 at 1.89 and 3 at 1.96 Å) [GeO₆ octahedron, angles 82 to 97°]", "O1": "1 Ge at 1.96 Å, 1 Mn at 2.08 Å and 2 In at 2.11 and 2.26 Å", "O2": "1 Ge at 1.89 Å, 2 In at 2.14 and 2.25 Å and 1 Mn at 2.36 Å"}, "shortest_distances_of_other_pairs_Å": {"In–Ge": 2.97, "Mn–In": 3.08, "Mn–Ge": 3.74, "In–In": 3.8}, "lowest_mixture_of_other_formulas": [{"formula": "In2O3", "space_group": "Ia-3", "share_of_atoms": 0.5, "formation_energy_eV_per_atom": -1.94, "structure_is_from": "the Materials Project"}, {"formula": "MnGeO3", "space_group": "R-3", "share_of_atoms": 0.5, "formation_energy_eV_per_atom": -1.996, "structure_is_from": "the Materials Project"}], "energy_above_that_mixture_meV_per_atom": 37}, "structure": {"cell": {"a": 5.315, "c": 14.107}, "sites": [["Mn", "3a", 0, 0, 0], ["In", "3a", 0, 0, 0.2184], ["In", "3a", 0, 0, 0.7261], ["Ge", "3a", 0, 0, 0.5157], ["O", "9b", 0.0096, 0.7248, 0.6057], ["O", "9b", 0.0446, 0.3425, 0.1154]], "relaxed_in": "r²SCAN+U (U = 1.7 eV on Mn)", "before_relaxation": {"source": "a calculated one from the Alexandria database", "space_group": "R3", "cell": {"a": 5.385, "c": 14.308}, "sites": [["Mn", "3a", 0, 0, 0], ["In", "3a", 0, 0, 0.2175], ["In", "3a", 0, 0, 0.7246], ["Ge", "3a", 0, 0, 0.5142], ["O", "9b", 0.0101, 0.7246, 0.6044], ["O", "9b", 0.0443, 0.341, 0.1137]]}}, "notes_on_the_results": {"notes": ["Through its 6 O, Mn shares a face with 1 In, edges with 3 In, and corners with 3 In and 6 Ge. Through its 6 O, In1 shares a face with 1 Mn, edges with 3 Ge, and corners with 3 Mn and 6 In (In–O–In 120 to 129°). Through its 6 O, In2 shares a face with 1 Ge, edges with 3 Mn, and corners with 6 In (In–O–In 120 to 129°) and 3 Ge. Through its 6 O, Ge shares a face with 1 In, edges with 3 In, and corners with 6 Mn and 3 In.", "The formation energy is relative to Mn's fitted energy, tetragonal In, diamond Ge and O₂'s fitted energy.", "Occupations of the d shells' natural orbitals, out of 1 for each spin, with U = 1.7 eV on Mn: Mn, majority 1.00 × 2, 0.99 × 3 and minority 0.09 × 2, 0.03 × 3."]}, "run_times": {"relaxation_and_ground_state": ["The learned potential PET-OMat, first guess at the structure, which DFT may not use (10 atoms): 13 s on 4 vCPUs (AMD EPYC).", "r²SCAN+U single point, 5 runs (spin-polarised): from 8 s (10 atoms, 100 k-points, light settings) to 21 s (10 atoms, 7×7×7 k-mesh) on 4 vCPUs (AMD EPYC), summing to 61 s.", "r²SCAN+U single point, 5 runs (spin-polarised): from 9 s (20 atoms, 64 k-points, light settings) to 33 s (20 atoms, 216 k-points) on 16 vCPUs (AMD EPYC), summing to 76 s.", "r²SCAN+U relaxation (10 atoms, 196 k-points, spin-polarised, 5 steps): 10 s on 16 vCPUs (AMD EPYC).", "r²SCAN+U single point with band energies, 2 runs (20 atoms, 216 k-points, spin-polarised): 54 s (bands at 29 k-points) and 83 s (bands at 154 k-points) on 16 vCPUs (AMD EPYC).", "Together these used 64 vCPU-minutes."]}}